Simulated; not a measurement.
{"formula": "ScAl2F9", "space_group": "P-3m1", "property": "Seebeck coefficient against doping and temperature", "of": {"carriers": "electrons"}, "method": {"name": "Boltzmann equation at a constant relaxation time, on r²SCAN's bands with spin–orbit coupling", "program": "The DFT code and BoltzTraP2 26.3.1", "known_error": "In our only tests with gaps over 1 eV in r²SCAN, on three oxides and TiCoSb, whose gaps reach 2.2 eV, it fell short of all 14 measured coefficients, typically by a third."}, "notes": ["BoltzTraP2 interpolated the bands from 188 k-points that symmetry leaves distinct, and misses further points near the edges by about 1 meV.", "Each mass is that of one parabolic band with as many electrons and the same conductivity or Seebeck coefficient.", "The values without an axis are for grains of all orientations side by side.", "While one sign of carrier conducts, the coefficient depends on how the relaxation time changes with energy, and not on its length. The second set of values has scattering in proportion to the density of states, which in doped crystals missed measurements by more, nearly always falling short, and sometimes had the wrong sign.", "Doping only moves the Fermi level in the static crystal's bands, which is crude at 10²¹ per cm³. Phonon drag and polarons are left out, and whether the crystal can be so doped or so heated isn't calculated.", "The remaining notes are on the crystal's structure and ground state.", "The gap of a halide in r²SCAN is typically 25 to 35% too narrow, by our tests."], "caution": "Some of these results are doubtful; see the notes after them.", "structure": {"cell": {"a": 5.269, "c": 6.531}, "sites": [["Sc", "1a", 0, 0, 0], ["Al", "2d", "1/3", "2/3", 0.3471], ["F", "3f", 0.5, 0, 0.5], ["F", "6i", 0.1749, 0.8251, 0.1843]], "relaxed_in": "r²SCAN", "starting_structure": "a calculated one, made by putting other elements into a structure from the Materials Project or the Crystallography Open Database and relaxing it with the learned potential PET-OMat"}, "values": {"net_doping_per_cm3": [1e+18, 1e+19, 1e+20, 1e+21], "seebeck_coefficient_microvolt_per_K": {"300 K": [-886, -688, -489, -290], "600 K": [-905, -707, -508, -308], "900 K": [-909, -710, -512, -312]}, "seebeck_coefficient_with_scattering_by_density_of_states_microvolt_per_K": {"300 K": [-905, -706, -508, -309], "600 K": [-916, -717, -518, -318], "900 K": [-915, -717, -518, -318]}, "seebeck_coefficient_by_axis_microvolt_per_K": {"a": {"300 K": [-889, -691, -492, -292], "600 K": [-907, -708, -510, -310], "900 K": [-910, -712, -513, -313]}, "c": {"300 K": [-840, -641, -443, -242], "600 K": [-868, -670, -471, -271], "900 K": [-880, -682, -483, -283]}}, "conductivity_over_relaxation_time_1e18_per_ohm_m_s": {"300 K": [0.00091, 0.0091, 0.09, 0.88], "600 K": [0.00062, 0.0062, 0.062, 0.61], "900 K": [0.00046, 0.0046, 0.046, 0.45]}, "conductivity_over_relaxation_time_by_axis_1e18_per_ohm_m_s": {"a": {"300 K": [0.0013, 0.013, 0.13, 1.3], "600 K": [0.00089, 0.0089, 0.089, 0.87], "900 K": [0.00067, 0.0067, 0.066, 0.65]}, "c": {"300 K": [0.00015, 0.0015, 0.015, 0.14], "600 K": [7.3e-05, 0.00073, 0.0072, 0.069], "900 K": [4.6e-05, 0.00046, 0.0046, 0.044]}}, "fermi_level_above_the_conduction_band_bottom_eV": {"300 K": [-0.23, -0.17, -0.11, -0.05], "600 K": [-0.49, -0.37, -0.25, -0.13], "900 K": [-0.75, -0.57, -0.4, -0.21]}, "conductivity_mass_in_electron_masses": {"300 K": [31, 31, 31, 32], "600 K": [45, 46, 46, 46], "900 K": [61, 61, 62, 63]}, "seebeck_mass_in_electron_masses": {"300 K": [21, 21, 21, 20], "600 K": [12, 12, 12, 12], "900 K": [8.3, 8.3, 8.3, 8.0]}, "highest_power_factor_over_relaxation_time_1e10_W_per_m_K2_s": {"300 K": 7.4, "600 K": 5.8, "900 K": 4.4}, "doping_at_that_power_factor_per_cm3": {"300 K": 1e+21, "600 K": 1e+21, "900 K": 1e+21}, "seebeck_coefficient_at_that_power_factor_microvolt_per_K": {"300 K": -290, "600 K": -308, "900 K": -312}, "gap_of_these_bands_eV": 7.44}, "ground_state": {"method": "r²SCAN", "program": "dft", "energy_above_hull_meV_per_atom": 15, "magnetic_order": "none"}, "notes_on_the_results": {"notes": ["The electrons are so heavy that they may hop rather than move in bands, which the calculation assumes.", "The bands have a gap of 7.44 eV, against a gap of 7.45 eV without spin–orbit coupling.", "Within 0.3 eV of their bottom, the conduction bands have minima at Γ (one valley, shared by 2 bands) and at Γ (one valley, 0.03 eV higher).", "The highest power factor is sought among the dopings of 10¹⁷ to 10²¹ per cm³ that give the coefficient the carriers' own sign, and leave the Fermi level within 0.5 eV of the gap. At 300, 600 and 900 K it is still rising at one of those limits."]}, "run_times": {"this_property": ["r²SCAN+SOC single point with band energies, 2 runs (12 atoms, 72 k-points): 8 s (bands at 38 k-points) and 19 s (bands at 190 k-points) on 16 vCPUs (AMD EPYC).", "BoltzTraP2, band interpolation and Boltzmann transport (12 atoms, 16 bands, 188 irreducible k-points): 6 s on 4 vCPUs (AMD EPYC).", "BoltzTraP2, band interpolation and search for valleys (12 atoms, 16 bands, 188 irreducible k-points): 2 s on 4 vCPUs (AMD EPYC).", "Together these used 7.7 vCPU-minutes."]}}